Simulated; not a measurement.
{"formula": "HfTi5N6", "space_group": "C2/m", "property": "Bader charges", "method": {"name": "r²SCAN, with Bader's analysis of the density", "program": "our DFT code", "known_error": "In our tests on over 100 crystals, our DFT code's and VASP's mean charges of an element differed by 0.01 e in the median, and by about 0.3 e at most, in perchlorates, where our DFT code's match a calculation with all the electrons."}, "notes": ["A Bader charge is not an oxidation state: in a salt it's usually smaller, and in an alloy it also counts how the atoms share the space.", "Our own script averages the atoms' charges, and gives any maximum of the density on a bond between two like atoms of a non-metal or metalloid to those atoms.", "Electrons between the atoms, as in an electride, count as an atom's unless the density has a maximum there.", "The values leave out spin–orbit coupling."], "structure": {"cell": {"a": 5.255, "b": 9.113, "c": 5.251, "beta": 109.39}, "sites": [["Hf", "2a", 0, 0, 0], ["Ti", "2d", 0, 0.5, 0.5], ["Ti", "4g", 0, 0.332, 0], ["Ti", "4h", 0, 0.1707, 0.5], ["N", "4i", 0.2544, 0, 0.7467], ["N", "8j", 0.2462, 0.3312, 0.7457]], "relaxed_in": "r²SCAN", "starting_structure": "a calculated one from the Alexandria database"}, "values": {"mean_charges_e": {"Hf": 2.16, "Ti": 1.81, "N": -1.87}, "mean_basin_volumes_Å3": {"Hf": 10.1, "Ti": 7.9, "N": 11.5}}, "ground_state": {"method": "r²SCAN", "program": "our DFT code", "energy_above_hull_meV_per_atom": 21, "magnetic_order": "none"}, "run_times": {"this_property": ["Our DFT code, r²SCAN single point with Bader charges (12 atoms, 768 k-points): 12 s on 16 vCPUs (AMD EPYC)."]}}